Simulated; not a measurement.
{"material": "amorphous Ta₅₂Ba₁₉Ga₁₇Ge₁₂ oxide", "nominal_atomic_percent": {"Ba": 6.37, "Ga": 5.7, "Ge": 4.02, "O": 66.5, "Ta": 17.42}, "how_its_cells_were_made": "The learned potential PET-MAD-S 1.6 cooled 6 melts of about 102 atoms (starting temperature 3900 to 4500 K) at 87 to 99 K/ps, with its pressure corrected to DFT's, to 45% of their starting temperature, and then to 300 K in a few ps. VASP, in r²SCAN+rVV10 without spin, then relaxed each glass's atoms and volume at 0 K. Springs kept the hot anions from pairing. So fast a quench leaves more disorder than a real glass has, and the composition may really crystallise or unmix.", "cell": "Number 5 of 6. One cell's values scatter about the glass's.", "atoms_in_the_cell": {"Ba": 6, "Ga": 6, "Ge": 4, "O": 68, "Ta": 18}, "structure": {"method": "A learned potential's quench, last relaxed in r²SCAN+rVV10 by our DFT code.", "cubic_cell_side_angstrom": 11.434, "positions_angstrom": {"Ba": [[7.52, 4.59, 2.65], [1.01, 0.23, 7.21], [9.73, 0.61, 10.01], [1.98, 2.97, 10.22], [8.11, 7.65, 8.0], [2.68, 5.19, 3.59]], "Ga": [[8.93, 0.29, 2.66], [5.72, 8.09, 2.96], [1.45, 6.93, 0.42], [9.98, 3.01, 0.82], [0.01, 10.74, 4.25], [6.11, 1.82, 7.94]], "Ge": [[10.28, 8.35, 10.94], [0.76, 4.82, 6.93], [6.89, 1.44, 0.55], [4.2, 7.94, 5.24]], "O": [[9.84, 10.14, 3.34], [4.81, 4.39, 2.1], [0.87, 0.46, 9.69], [10.91, 4.72, 8.2], [9.88, 4.89, 1.01], [2.86, 10.16, 9.22], [7.06, 0.19, 1.81], [10.43, 4.58, 3.53], [4.1, 7.13, 6.92], [7.99, 10.13, 8.8], [0.65, 11.32, 2.65], [11.1, 7.46, 3.93], [0.14, 1.99, 0.75], [6.11, 9.77, 11.3], [0.77, 5.56, 10.75], [3.05, 0.88, 5.67], [7.34, 9.01, 2.7], [2.28, 0.18, 0.48], [1.9, 3.99, 5.83], [10.93, 7.53, 0.9], [10.87, 9.36, 5.53], [3.3, 7.38, 9.25], [1.73, 8.73, 7.2], [5.44, 8.97, 8.64], [7.68, 1.5, 6.92], [4.39, 9.19, 3.67], [4.32, 4.39, 7.08], [8.12, 4.06, 7.92], [10.82, 3.65, 5.98], [9.67, 2.05, 2.63], [8.6, 5.56, 9.9], [10.24, 1.74, 7.82], [0.42, 6.42, 6.25], [8.15, 2.64, 0.55], [5.31, 2.02, 0.87], [11.08, 9.84, 10.51], [6.51, 4.87, 11.38], [4.09, 9.51, 6.17], [8.62, 2.84, 5.02], [1.0, 5.98, 2.04], [0.91, 2.58, 3.36], [8.57, 8.57, 11.29], [10.4, 7.27, 9.58], [1.81, 8.67, 11.4], [8.1, 0.28, 4.31], [8.9, 6.96, 2.85], [2.65, 2.24, 7.84], [6.16, 2.96, 9.31], [8.38, 8.07, 5.5], [9.19, 10.88, 0.95], [5.37, 2.25, 6.3], [10.36, 3.36, 10.4], [2.54, 7.5, 4.74], [2.84, 2.76, 1.55], [5.48, 0.08, 4.84], [3.5, 0.64, 2.98], [3.16, 6.35, 0.86], [3.8, 3.01, 4.27], [2.05, 5.15, 8.2], [5.41, 6.96, 4.41], [7.1, 0.6, 10.47], [4.11, 4.94, 10.2], [6.0, 5.96, 8.66], [5.36, 0.25, 8.42], [1.79, 10.09, 4.77], [6.26, 2.4, 3.48], [10.93, 0.96, 4.99], [5.76, 6.99, 1.48]], "Ta": [[1.58, 10.41, 10.65], [4.41, 2.37, 2.58], [10.69, 2.7, 4.22], [1.47, 1.32, 1.87], [10.62, 6.07, 2.39], [10.52, 5.2, 9.98], [0.95, 8.13, 5.63], [4.81, 5.58, 0.63], [7.62, 9.78, 0.99], [3.88, 5.67, 8.42], [9.17, 2.9, 6.94], [3.6, 8.8, 8.1], [9.37, 8.41, 4.06], [3.46, 2.82, 6.3], [6.96, 4.65, 9.54], [3.67, 10.92, 4.57], [6.35, 10.48, 9.45], [6.86, 1.41, 5.01]]}}, "density": {"method": "The volume that VASP's r²SCAN+rVV10 gave after the learned potential's quench.", "known_error": "It was 4% from the measured density (root mean square) in 45 oxide glasses and dense films.", "g_per_cm3": 6.53}, "thermal_conductivity": {"method": "Calculated by the harmonic theory of Allen and Feldman, in r²SCAN+rVV10 without spin, by our plane-wave PAW DFT code. That relaxed the cell's atoms again at its volume, to 0.003 eV/Å, and found its force constants by perturbation theory, at 500 eV and Γ. They were interpolated to 4×4×4 wavevectors, with the long-ranged forces of the Born charges. A mode's diffusivity sums its couplings to the others by the heat flux, and we gave that sum's delta function a Gaussian's standard deviation of 1 meV, which is four spacings of the lower half of the modes. The modes have Bose–Einstein statistics, and the structure is frozen at every temperature. Anharmonicity, the long free paths of sound waves, any electrons' heat and a film's interfaces are left out.", "known_error": "It usually reads low, and it failed its check on films. For about 55 bulk oxide glasses at room temperature, it gave a median 0.8 of the measured value, and 0.65 to 1.1 for eight in ten. About a quarter of those were measured as diffusivities, which we multiplied by our own heat capacities. For 19 oxide and nitride films the median was 0.8 too, but that range was 0.5 to 1.6, and it predicted the changes between one laboratory's films no better than assuming none. In–Zn and In–Ga–Zn oxides read 0.45 to 0.75, and no oxide of Hf or Zr could be checked. Other temperatures are nearly unchecked, and the cold values can be much lower still, as Si₃N₄'s was at 100 K.", "at_300_k_w_per_m_k": 0.61, "along_x_y_and_z_at_300_k_w_per_m_k": [0.629, 0.626, 0.573], "by_temperature_w_per_m_k": {"100 K": 0.336, "150 K": 0.439, "200 K": 0.514, "250 K": 0.569, "300 K": 0.61, "400 K": 0.662, "500 K": 0.693, "600 K": 0.712}}, "dielectric_response": {"method": "Perturbation theory in r²SCAN+rVV10 by our DFT code, on a shifted 2×2×2 mesh, with the ions' part from the harmonic modes at Γ. One soft mode can dominate that part in a cell.", "known_error": "These weren't themselves checked against measurements. In 356 oxide cells both constants were a median 2% above those of a method in VASP, whose static constant erred by about 25% against measured oxides. That one was 1.6 to 1.8 times too high for five of nine films with much La or Zr, and only 0.4 to 0.6 of the four highest measured constants, those of Nb₂O₅, SrTa₂O₆, LaLuO₃ and a bismuth borate.", "electronic_dielectric_constant": 3.75, "static_dielectric_constant": 18.1, "mean_born_charges_e": {"Ba": 2.83, "Ga": 3.25, "Ge": 3.81, "O": -2.28, "Ta": 5.75}}, "run_times": ["r²SCAN+rVV10 relaxation, perturbation theory with a field and Allen–Feldman sums in our DFT code (102 atoms): 682 s on 16 vCPUs (AMD EPYC)."]}